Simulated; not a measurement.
{"formula": "ThSiO4", "space_group": "I4_1/amd", "property": "phonon spectrum", "method": {"name": "harmonic phonons by finite displacements in r²SCAN", "program": "The DFT code for the forces and phonopy 4.13 for the interpolation, with our own scripts for the force constants and sums", "known_error": "In our tests of r²SCAN on insulators without moments, the highest optical frequency at Γ, without any longitudinal shift, was typically 1.3% from the measured one (91 crystals) and the entropy at 298 K 1.2% (62), with nine in ten within about 6 and 4%, but one soft polar mode was 30% too low."}, "notes": ["The force constants are from frozen waves at 4 distinct wavevectors, on a superlattice that is at least 11 Å across.", "The LO–TO splitting is from Born charges and ε∞ found by perturbation theory with r²SCAN.", "The optical frequencies at Γ are without the shift of the longitudinal modes.", "The sums over the modes are given whether or not the crystal survives to each temperature, and leave out anharmonicity and thermal expansion.", "An instability between the calculated wavevectors could be missed, as could a weak one to a uniform strain.", "The Debye temperature is that of a Debye spectrum with the same mean frequency, and can lie far from the usual one, which rests on the sound waves.", "The dispersion's lines are in the reciprocal axes of the conventional cell, and run from Γ up to the wave that doubles the primitive cell. A point with * is interpolated, which is least sure for the lowest branches, and can make a real mode imaginary. At ζ = 0 the longitudinal modes have their shift for that direction.", "Wavevectors q are in the reciprocal axes of the conventional cell.", "The vibrations are calculated without spin–orbit coupling, which can shift them with such heavy atoms.", "The remaining notes are on the crystal's structure and ground state.", "The gap in r²SCAN is typically 20 to 30% too narrow, by our tests."], "structure": {"origin_choice": 2, "cell": {"a": 7.151, "c": 6.328}, "sites": [["Th", "4a", 0, 0.75, 0.125], ["Si", "4b", 0, 0.25, 0.375], ["O", "16h", 0, 0.0738, 0.2098]], "relaxed_in": "r²SCAN", "starting_structure": "a measured one from the Crystallography Open Database"}, "values": {"has_imaginary_modes": false, "highest_frequency_cm-1": 1038, "optical_frequencies_at_gamma_cm-1": [121, 126, 128, 128, 190, 190, 193, 193, 213, 263, 272, 281, 281, 302, 310, 310, 365, 431, 440, 440, 509, 509, 538, 560, 585, 829, 829, 856, 856, 880, 889, 909, 921], "highest_longitudinal_frequency_at_gamma_cm-1": 1038, "frequencies_at_zone_boundary_cm-1": {"q = (0, 0, 1)": [43, 43, 103, 103, 145, 145, 193, 193, 206, 206, 210, 210, 282, 282, 289, 289, 290, 290, 299, 299, 437, 437, 493, 493, 521, 521, 587, 587, 826, 826, 867, 867, 873, 873, 975, 975], "q = (1/2, 0, 1/2)": [63, 104, 111, 120, 151, 154, 174, 176, 190, 202, 210, 223, 263, 286, 292, 297, 317, 323, 336, 345, 435, 447, 455, 478, 485, 503, 589, 631, 835, 853, 858, 860, 872, 891, 910, 1015], "q = (1/2, 1/2, 0)": [84, 84, 117, 117, 137, 137, 179, 179, 202, 202, 220, 220, 287, 287, 288, 288, 303, 303, 319, 319, 470, 470, 485, 485, 503, 503, 577, 577, 842, 842, 866, 866, 917, 917, 940, 940]}, "dispersion_cm-1": {"(ζ, 0, 0)": {"ζ = 0": [0, 0, 0, 121, 126, 128, 128, 190, 190, 193, 213, 263, 268, 272, 281, 281, 302, 310, 353, 365, 431, 440, 462, 509, 509, 538, 560, 585, 829, 856, 856, 880, 889, 909, 921, 974], "ζ = 1/2*": [36, 70, 105, 125, 131, 134, 164, 195, 198, 205, 208, 239, 272, 277, 281, 283, 293, 304, 318, 338, 443, 464, 471, 497, 516, 519, 572, 588, 827, 856, 860, 873, 876, 910, 939, 972], "ζ = 1": [43, 43, 103, 103, 145, 145, 193, 193, 206, 206, 210, 210, 282, 282, 289, 289, 290, 290, 299, 299, 437, 437, 493, 493, 521, 521, 587, 587, 826, 826, 867, 867, 873, 873, 975, 975]}, "(ζ, ζ, 0)": {"ζ = 0": [0, 0, 0, 121, 126, 128, 128, 190, 190, 193, 213, 263, 268, 272, 281, 281, 302, 310, 353, 365, 431, 440, 462, 509, 509, 538, 560, 585, 829, 856, 856, 880, 889, 909, 921, 974], "ζ = 1/4*": [50, 71, 86, 109, 124, 141, 149, 192, 196, 198, 209, 246, 274, 281, 287, 288, 291, 304, 336, 351, 456, 458, 469, 489, 502, 530, 569, 583, 832, 853, 856, 881, 900, 913, 919, 968], "ζ = 1/2": [84, 84, 117, 117, 137, 137, 179, 179, 202, 202, 220, 220, 287, 287, 288, 288, 303, 303, 319, 319, 470, 470, 485, 485, 503, 503, 577, 577, 842, 842, 866, 866, 917, 917, 940, 940]}, "(0, 0, ζ)": {"ζ = 0": [0, 0, 0, 121, 126, 128, 128, 190, 190, 193, 193, 213, 263, 281, 281, 302, 310, 310, 365, 398, 431, 440, 440, 509, 509, 538, 585, 595, 829, 829, 856, 856, 880, 889, 921, 1038], "ζ = 1/2*": [63, 63, 117, 117, 144, 148, 158, 175, 175, 211, 211, 226, 263, 263, 276, 305, 329, 332, 332, 343, 443, 443, 447, 460, 502, 502, 590, 639, 835, 835, 854, 854, 875, 881, 915, 1030], "ζ = 1": [43, 43, 103, 103, 145, 145, 193, 193, 206, 206, 210, 210, 282, 282, 289, 289, 290, 290, 299, 299, 437, 437, 493, 493, 521, 521, 587, 587, 826, 826, 867, 867, 873, 873, 975, 975]}}, "density_of_states": {"bin_width_cm-1": 100, "percent_of_modes": [6, 20, 18, 11, 13, 8, 2, 0, 16, 5, 1]}, "mean_frequency_cm-1": 428, "mean_frequency_by_element_cm-1": {"Th": 134, "Si": 584, "O": 463}, "debye_temperature_of_the_mean_frequency_K": 821, "widest_gap_cm-1": 187, "branch_groups": [{"branches": 20, "range_cm-1": [0, 398], "kinetic_energy_percent": {"O": 61, "Th": 30}}, {"branches": 6, "range_cm-1": [429, 538], "kinetic_energy_percent": {"O": 81, "Si": 19}}, {"branches": 2, "range_cm-1": [560, 639], "kinetic_energy_percent": {"O": 73, "Si": 26}}, {"branches": 8, "range_cm-1": [826, 1038], "kinetic_energy_percent": {"O": 69, "Si": 31}}], "zero_point_energy_meV_per_atom": 79.6, "vibrational_free_energy_meV_per_atom": {"50 K": 79, "100 K": 78, "200 K": 70, "298 K": 55, "600 K": -25, "1000 K": -183}, "vibrational_entropy_J_per_K_mol_atoms": {"50 K": 1.1, "100 K": 4.4, "200 K": 11.6, "298 K": 17.8, "600 K": 31.9, "1000 K": 43.7}, "isochoric_heat_capacity_J_per_K_mol_atoms": {"50 K": 2.5, "100 K": 7.2, "200 K": 13.7, "298 K": 17.5, "600 K": 22.3, "1000 K": 23.9}, "isochoric_specific_heat_at_298_K_J_per_g_K": 0.323, "mean_on_site_force_constant_N_per_m": {"Th": 324, "Si": 701, "O": 266}, "rms_displacement_along_one_axis_at_298_K_Å": {"Th": 0.06, "Si": 0.062, "O": 0.084}, "rms_displacement_along_one_axis_at_0_K_Å": {"Th": 0.026, "Si": 0.039, "O": 0.057}, "rms_displacement_by_axis_at_298_K_Å": {"Th": {"c": 0.053, "perpendicular to c": 0.063}, "Si": {"c": 0.052, "perpendicular to c": 0.067}, "O": {"c": 0.071, "perpendicular to c": 0.089}}}, "ground_state": {"method": "r²SCAN", "program": "dft", "energy_above_hull_meV_per_atom": 0, "magnetic_order": "none"}, "notes_on_the_results": {"notes": ["The zone's boundary is listed only where a wave doubles the cell. The softest mode there has 82% of its kinetic energy on Th and 12% on O, and moves the atoms mostly perpendicular to c. Th moves furthest."]}, "run_times": {"this_property": ["r²SCAN single point, 28 runs: from 9 s (12 atoms, 4×4×4 k-mesh) to 35 s (24 atoms, 32 k-points) on 4 vCPUs (AMD EPYC), summing to 11 min.", "r²SCAN DFPT permittivity and Born charges with their ground state (12 atoms, 4×4×4 k-mesh, further k-points of its own for the field's response): 8 s on 4 vCPUs (AMD EPYC 9R45).", "phonopy, phonon spectrum and thermal properties from given force constants (12 atoms): 4 s on 4 vCPUs (AMD EPYC).", "phonopy, phonon density of states from given force constants (12 atoms): 3 s on 4 vCPUs (AMD EPYC).", "phonopy, phonon dispersion from given force constants (12 atoms): 1 s on 4 vCPUs (AMD EPYC).", "Together these used 45 vCPU-minutes."]}}